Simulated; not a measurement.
{"formula": "BaPd2In", "space_group": "Pmmn", "property": "relaxed structure and formation energy", "method": {"name": "r²SCAN", "program": "dft", "known_error": "On alloys and other crystals with few anions or none in our tests, it missed measured formation enthalpies by 0.05 eV per atom and volumes by 1.5% on average. Its competing phases and elements may have used any of our builds. Put on one zero, their energies agreed within 0.13 meV per atom in nine of ten, but about one magnetic run in fifty ended in another state."}, "notes": ["A learned potential took the relaxation's first steps, and DFT finished it. No distortion of lower symmetry was looked for, except any that an order of spins or orbitals brings, so the crystal may be unstable against one.", "The hull is built from a list of measured and predicted phases of these elements, in the same method. Most of those were relaxed by a learned potential and then loosely by DFT, which in a few left the potential's cell as it was.", "In our tests the cohesive energies of 22 transition metals missed by 0.4 eV per atom on average, and a compound carries its elements' errors in proportion.", "The states at the Fermi level are averaged over about 0.1 eV.", "The formation energy is relative to bcc Ba, fcc Pd (ferromagnetic in r²SCAN, unlike the real metal; the moments lower that metal by about 10 meV per Pd atom) and tetragonal In.", "Our list of phases has no other structure of this formula, so none was compared."], "values": {"formation_energy_eV_per_atom": -0.701, "energy_above_hull_meV_per_atom": 0, "cohesive_energy_eV_per_atom": 3.86, "band_gap_eV": 0.0, "states_at_fermi_level_per_eV_per_atom": 0.34, "unenhanced_sommerfeld_coefficient_mJ_per_K2_per_mol_of_atoms": 0.8, "density_g_per_cm3": 7.45, "volume_Å3_per_atom": 25.9, "magnetic_order": "none", "dimensions_of_bonding": 3, "is_polar": false, "nearest_neighbours_Å": {"Pd–In": 2.72, "Ba–Pd": 3.23}, "neighbours": {"Ba": "8 Pd (2 at 3.23 and 6 at 3.52 Å) and 6 In (2 at 3.81 and 4 at 3.87 Å)", "Pd": "3 In (2 at 2.72 and 1 at 2.75 Å), 3 Pd (1 at 2.83 and 2 at 2.88 Å) and 4 Ba (1 at 3.23 and 3 at 3.52 Å)", "In": "6 Pd (4 at 2.72 and 2 at 2.75 Å) and 6 Ba (2 at 3.81 and 4 at 3.87 Å) [distorted icosahedron]"}, "lowest_mixture_of_other_formulas": [{"formula": "BaPd3In2", "space_group": "P6mm", "share_of_atoms": 0.5, "formation_energy_eV_per_atom": -0.707, "structure_is_from": "our own calculations"}, {"formula": "BaPd2", "space_group": "Fd-3m", "share_of_atoms": 0.25, "formation_energy_eV_per_atom": -0.648, "structure_is_from": "the Materials Project"}, {"formula": "BaPdIn", "space_group": "C2/m", "share_of_atoms": 0.25, "formation_energy_eV_per_atom": -0.687, "structure_is_from": "Alexandria"}], "energy_above_that_mixture_meV_per_atom": -14}, "structure": {"origin_choice": 2, "cell": {"a": 4.639, "b": 7.288, "c": 6.129}, "sites": [["Ba", "2a", 0.25, 0.25, 0.1472], ["Pd", "4e", 0.25, 0.0561, 0.6216], ["In", "2b", 0.25, 0.75, 0.3587]], "relaxed_in": "r²SCAN", "before_relaxation": {"source": "a calculated one from the Open Quantum Materials Database", "space_group": "Pmmn", "origin_choice": 2, "cell": {"a": 4.67, "b": 7.359, "c": 6.131}, "sites": [["Ba", "2a", 0.25, 0.25, 0.1452], ["Pd", "4e", 0.25, 0.0553, 0.6242], ["In", "2b", 0.25, 0.75, 0.3582]]}}, "notes_on_the_results": {"notes": ["The relaxed crystal is itself among the listed phases, one from OQMD.", "No lower state came from starting with parallel spins."]}, "run_times": {"relaxation_and_ground_state": ["The learned potential PET-MAD, first guess at the structure, which DFT may not use (8 atoms): 16 s on 4 vCPUs (Intel Xeon).", "r²SCAN single point, 5 runs (8 atoms): from 11 s (48 k-points, spin-polarised) to 22 s (420 k-points) on 4 vCPUs (AMD EPYC), summing to 75 s.", "r²SCAN relaxation, 2 runs (8 atoms): 11 s (200 k-points, 5 steps) and 13 s (420 k-points, 4 steps) on 16 vCPUs (AMD EPYC).", "r²SCAN single point with band energies (8 atoms, 224 k-points, bands at 210 k-points): 17 s on 16 vCPUs (AMD EPYC).", "Together these used 17 vCPU-minutes."]}}